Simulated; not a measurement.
{"formula": "Sr2RuIrSi2", "space_group": "P-4m2", "property": "magnetic ground state among collinear orders", "method": {"name": "r²SCAN", "program": "dft", "known_error": "On metals with no moment on V to Ni or in an f shell in our tests, it told rightly whether a magnet has a net moment or is an antiferromagnet in 4 of 7, gave moments to 7 of 18 that have no magnetic order, and made weak magnets' moments several times too large. Its competing phases and elements may have used any of our builds. Put on one zero, their energies agreed within 0.13 meV per atom in nine of ten, but about one magnetic run in fifty ended in another state."}, "notes": ["The moments are spins alone, and a site's is that within a sphere whose radius is about 0.4 of its atom's shortest bond.", "The values with spin–orbit coupling rest on a further run, with no atom moved and the spins started along c. All the others leave it out.", "The polarisation is averaged over about 0.1 eV."], "caution": "Some of these results are doubtful; see the notes after them.", "values": {"magnetic_order": "ferromagnetic", "kind_of_order_is_decided_in_this_method": false, "net_moment_μB_per_formula_unit": 0.58, "magnetisation_T": 0.045, "site_moments_μB": {"Sr": 0.05}, "spin_polarisation_at_fermi_level_percent": 21, "with_spin_orbit": {"net_spin_moment_μB_per_formula_unit": 0.53}, "without_it_on_the_same_k_points": {"net_spin_moment_μB_per_formula_unit": 0.54}, "list_of_orders": [{"order": "parallel spins", "energy_meV_per_magnetic_atom": 0}, {"order": "no moments", "energy_meV_per_magnetic_atom": 5.7}]}, "structure": {"cell": {"a": 4.181, "c": 8.487}, "sites": [["Sr", "2g", 0, 0.5, 0.3002], ["Ru", "1a", 0, 0, 0], ["Ir", "1b", 0.5, 0.5, 0], ["Si", "2g", 0, 0.5, 0.8665]], "relaxed_in": "r²SCAN", "starting_structure": "a calculated one from the Open Quantum Materials Database"}, "ground_state": {"method": "r²SCAN", "program": "dft", "energy_above_hull_meV_per_atom": 0}, "notes_on_the_results": {"notes": ["By their coarse meshes of k-points, the list's energies can be several meV off.", "The magnetic order is undecided, since no order with opposed spins was tried. The values are for parallel spins. DFT often gives a metal weak moments that the real one lacks, so this one's may not be real.", "This is the lowest state found from two collinear starts. The list's distances and energies, per Sr, are from rougher runs with fewer k-points, on the structure relaxed from parallel spins. With the two compared states relaxed and with the full k-points, the best other state lies 9.9 meV per Sr higher. Most of the moment lies outside the spheres of the atoms that count as magnetic, so these energies aren't couplings between those atoms' spins."]}}